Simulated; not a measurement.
{"formula": "BaAgAu4Sn2", "space_group": "R-3m", "property": "Bader charges", "method": {"name": "r²SCAN, with Bader's analysis of the density", "program": "our DFT code", "known_error": "In our tests on over 100 crystals, our DFT code's and VASP's mean charges of an element differed by 0.01 e in the median, and by about 0.3 e at most, in perchlorates, where our DFT code's match a calculation with all the electrons."}, "notes": ["Sites are numbered by element in the order of the structure's list, and are given only where an element's atoms differ by 0.05 e or more.", "A Bader charge is not an oxidation state: in a salt it's usually smaller, and in an alloy it also counts how the atoms share the space.", "Our own script averages the atoms' charges, and gives any maximum of the density on a bond between two like atoms of a non-metal or metalloid to those atoms.", "Electrons between the atoms, as in an electride, count as an atom's unless the density has a maximum there.", "The values leave out spin–orbit coupling."], "structure": {"cell": {"a": 4.689, "c": 29.827}, "sites": [["Ba", "3a", 0, 0, 0], ["Ag", "3b", 0, 0, 0.5], ["Au", "6c", 0, 0, 0.1405], ["Au", "6c", 0, 0, 0.4031], ["Sn", "6c", 0, 0, 0.2389]], "relaxed_in": "r²SCAN", "starting_structure": "a calculated one from the Alexandria database"}, "values": {"mean_charges_e": {"Ba": 1.37, "Ag": 0.22, "Au": -0.68, "Sn": 0.57}, "charges_of_unlike_sites_e": {"Au1": -0.45, "Au2": -0.91}, "mean_basin_volumes_Å3": {"Ba": 27.5, "Ag": 15.8, "Au": 25.4, "Sn": 22.2}}, "ground_state": {"method": "r²SCAN", "program": "our DFT code", "energy_above_hull_meV_per_atom": 86, "magnetic_order": "none"}, "run_times": {"this_property": ["Our DFT code, r²SCAN single point with Bader charges (8 atoms, 578 k-points): 35 s on 4 vCPUs (AMD EPYC)."]}}